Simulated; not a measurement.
{"formula": "WIr8", "space_group": "I4/mmm", "property": "relaxed structure and formation energy", "method": {"name": "r²SCAN", "program": "dft", "known_error": "On alloys and other crystals with few anions or none in our tests, it missed measured formation enthalpies by 0.05 eV per atom and volumes by 1.5% on average. Its competing phases and elements may have used any of our builds. Put on one zero, their energies agreed within 0.13 meV per atom in nine of ten, but about one magnetic run in fifty ended in another state."}, "notes": ["A learned potential took the relaxation's first steps, and DFT finished it. No distortion of lower symmetry was looked for, except any that an order of spins or orbitals brings, so the crystal may be unstable against one.", "The values with spin–orbit coupling rest on a further run, with no atom moved. All the others leave it out.", "The hull is built from a list of measured and predicted phases of these elements, in the same method. Most of those were relaxed by a learned potential and then loosely by DFT, which in a few left the potential's cell as it was.", "In our tests the cohesive energies of 22 transition metals missed by 0.4 eV per atom on average, and a compound carries its elements' errors in proportion.", "The states at the Fermi level are averaged over about 0.1 eV.", "A label such as Ir1 counts that element's sites, in the structure's order.", "The formation energy is relative to bcc W and fcc Ir.", "Our list of phases has no other structure of this formula, so none was compared."], "structure": {"cell": {"a": 8.189, "c": 3.851}, "sites": [["W", "2a", 0, 0, 0], ["Ir", "8h", 0.3376, 0.3376, 0], ["Ir", "8i", 0.3319, 0, 0]], "relaxed_in": "r²SCAN", "before_relaxation": {"source": "a calculated one, made by putting other elements into a structure from the Materials Project or the Crystallography Open Database and relaxing it with the learned potential PET-OMat", "space_group": "I4/mmm", "cell": {"a": 8.243, "c": 3.887}, "sites": [["W", "2a", 0, 0, 0], ["Ir", "8h", 0.3374, 0.3374, 0], ["Ir", "8i", 0.3308, 0, 0]]}}, "values": {"formation_energy_eV_per_atom": -0.169, "energy_above_hull_meV_per_atom": 0, "cohesive_energy_eV_per_atom": 7.39, "band_gap_eV": 0.0, "states_at_fermi_level_per_eV_per_atom": 0.66, "unenhanced_sommerfeld_coefficient_mJ_per_K2_per_mol_of_atoms": 1.56, "density_g_per_cm3": 22.14, "volume_Å3_per_atom": 14.35, "magnetic_order": "none", "formation_energy_with_spin_orbit_eV_per_atom": -0.167, "band_gap_with_spin_orbit_eV": 0.0, "states_at_fermi_level_with_spin_orbit_per_eV_per_atom": 0.69, "dimensions_of_bonding": 3, "is_polar": false, "nearest_neighbours_Å": {"Ir–Ir": 2.66, "W–Ir": 2.69}, "neighbours": {"W": "12 Ir (8 at 2.69 and 4 at 2.72 Å) [cuboctahedron]", "Ir1": "10 Ir at 2.66 to 2.80 Å and 2 W at 2.69 Å [cuboctahedron]", "Ir2": "1 W at 2.72 Å and 11 Ir at 2.72 to 2.77 Å [cuboctahedron]"}, "shortest_distances_of_other_pairs_Å": {"W–W": 3.85}, "lowest_mixture_of_other_formulas": [{"formula": "Ir", "share_of_atoms": 0.556}, {"formula": "WIr3", "space_group": "P6_3/mmc", "share_of_atoms": 0.444, "formation_energy_eV_per_atom": -0.367, "structure_is_from": "the Materials Project"}], "energy_above_that_mixture_meV_per_atom": -6}, "notes_on_the_results": {"notes": ["The relaxed crystal is itself among the listed phases, one from Alexandria.", "No lower state came from starting with parallel spins."]}, "run_times": {"relaxation_and_ground_state": ["The learned potential PET-MAD, first guess at the structure, which DFT may not use (9 atoms): 9 s on 4 vCPUs (AMD EPYC).", "r²SCAN single point, 5 runs (9 atoms): from 7 s (320 k-points, light settings) to 17 s (648 k-points) on 4 vCPUs (AMD EPYC), summing to 61 s.", "r²SCAN relaxation (9 atoms, 320 k-points, 6 steps): 18 s on 4 vCPUs (AMD EPYC).", "r²SCAN single point with band energies (9 atoms, 360 k-points, bands at 159 k-points): 21 s on 4 vCPUs (AMD EPYC).", "r²SCAN single point with density of states (9 atoms, 192 k-points, 1,536-point k-mesh for the density of states): 16 s on 4 vCPUs (AMD EPYC).", "r²SCAN+SOC single point with density of states (9 atoms, 192 k-points, 1,536-point k-mesh for the density of states): 21 s on 16 vCPUs (AMD EPYC).", "Together these used 14 vCPU-minutes."]}}